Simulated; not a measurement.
{"formula": "Zn2SnSe4", "space_group": "I-4", "property": "point defect", "of": {"defect": "Se vacancy"}, "method": {"name": "HSE06 supercell at one k-point, with the atoms held where r²SCAN+rVV10 left them after a search in PBEsol, and corrected for its size", "program": "VASP 6.6.1, with our DFT code for the band gap and the permittivities, and pydefect 0.10.1 for the correction", "known_error": "Seven anion vacancies' levels were 0.5 eV from measured ones on average."}, "notes": ["Charges from +2 to −2 were calculated, in a supercell of 56 atoms whose images lie 11.2 Å apart. There, at one mean-value k-point, away from Γ, VASP relaxed 13 defect structures with PBEsol, and then, with r²SCAN+rVV10, the best at each charge that the defect held. A relaxation stops, often at its first step in the second functional, once it is predicted to gain under 4 meV more in the first or 8 meV in the second, and that gain is counted. One that runs out of steps may have up to 50 meV left. The size correction (after Kumagai and Oba) uses a static permittivity of 10.3 to 10.5 by axis.", "The remaining notes are on the crystal's structure and ground state.", "The gap in r²SCAN+rVV10 is typically 20 to 30% too narrow, by our tests.", "With spin–orbit coupling a gap in r²SCAN+rVV10 is usually too narrow, so it needn't be nearer the real one than the gap without."], "caution": "Some of these results are doubtful; see the notes after them.", "values": {"host_band_gap_eV": 1.77, "stable_charges": [2, 1, 0], "transition_levels": [{"charges": "+2/+1", "above_valence_band_eV": 0.36, "below_conduction_band_eV": 1.41}, {"charges": "+1/0", "above_valence_band_eV": 0.43, "below_conduction_band_eV": 1.34}]}, "structure": {"cell": {"a": 5.586, "c": 11.244}, "sites": [["Zn", "2a", 0, 0, 0], ["Zn", "2c", 0, 0.5, 0.25], ["Sn", "2b", 0, 0, 0.5], ["Se", "8g", 0.2277, 0.2586, 0.8634]], "relaxed_in": "r²SCAN+rVV10", "starting_structure": "a calculated one from the Alexandria database"}, "ground_state": {"method": "r²SCAN+rVV10", "program": "our DFT code", "energy_above_hull_meV_per_atom": 27, "magnetic_order": "none"}, "notes_on_the_results": {"notes": ["VASP then ran HSE06 on four of the defect's structures and on the perfect cell, with the atoms held. Those are the states that were stable in r²SCAN or might become so, and the hybrid hasn't tested any other charge. The valence-band top is the perfect cell's highest level, moved by r²SCAN's step from its k-point to the true top, and the gap of 1.8 eV is HSE06's by our DFT code. These values leave out spin–orbit coupling, which narrows the ground state's gap by 0.11 eV.", "As the Fermi level rises through the gap, the defect's charge goes from +2 to +1, then 0. (+2/+1) lies 0.36 eV above the valence-band top and 1.41 eV below the conduction-band bottom. (+1/0) lies 0.43 eV above the valence-band top and 1.34 eV below the conduction-band bottom. No negative state was found to be stable in the gap.", "Counting from the valence-band top, the study from r²SCAN+rVV10's energies, in the same gap, has (+2/+1) at 0.16 eV; (+1/0) at 0.35 eV.", "At a charge of +2, its 2 nearest Zn (at first 2.46 Å away) move about 0.6 Å outwards, and its nearest Sn (at first 2.55 Å away) moves about 0.7 Å outwards. At a charge of +1, with one unpaired electron and 58% of the atoms' spin on one Sn and one Se, its 2 nearest Zn (at first 2.46 Å away) move about 0.6 Å outwards, and its nearest Sn (at first 2.55 Å away) moves about 0.15 Å inwards. At a charge of 0, its 2 nearest Zn (at first 2.46 Å away) move about 0.5 Å outwards, and its nearest Sn (at first 2.55 Å away) moves about 0.6 Å inwards.", "The charge +1 is stable by only 0.04 eV, which is within this method's error, so it may not be stable at all.", "Another form of this crystal is 2 meV per atom lower, so this one may be unstable to a distortion that this supercell can't hold."]}, "run_times": {"this_property": ["Our DFT code, r²SCAN single point, 2 runs (7 atoms): 6 s (4×4×4 k-mesh) and 11 s (245 k-points) on 4 vCPUs (AMD EPYC).", "Our DFT code, r²SCAN single point with band energies, 3 runs (7 atoms): from 7 s (4×4×4 k-mesh, bands at 3 k-points) to 11 s (4×4×4 k-mesh, bands at 49 k-points) on 4 vCPUs (AMD EPYC), summing to 26 s.", "Our DFT code, HSE06 single point with band energies (7 atoms, 5×5×5 k-mesh, bands at 2 k-points): 86 s on 16 vCPUs (AMD EPYC).", "Our DFT code, r²SCAN DFPT Γ-point phonons, permittivity and Born charges with their ground state (7 atoms, 128 k-points, further k-points of its own for the field's response): 49 s on 16 vCPUs (AMD EPYC).", "pydefect, finite-size charge corrections, 17 runs: 2 to 3 s each on 4 vCPUs (AMD EPYC), summing to 44 s.", "Its runs, timed or not, include those on the perfect crystal, and the semilocal search for the defect's structures."]}}